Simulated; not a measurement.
{"defect": "interstitial H", "place": "6.0 Å into the amorphous HfO₂ from interface 1, monolayer WS₂ under amorphous HfO₂", "stack": "amorphous HfO₂ on monolayer WS₂", "series": ["interstitial H in a stack of amorphous HfO₂ on monolayer WS₂, by its depth at interface 1, monolayer WS₂ under amorphous HfO₂"], "model": "The clean cell has 198 atoms and is 12.7 × 11.0 Å in the plane. It repeats 6 Å of monolayer WS₂ and 13 Å of amorphous HfO₂, with no vacuum. The periodic stack alternates unstrained monolayer WS₂ with amorphous HfO₂, whose outermost O atoms are 11 Å apart, across van der Waals gaps. One S atom has a weak bond of 2.9 Å to an exposed Hf. The oxide's faces have 2.9 hydroxyl groups per nm². The oxide was melted and quenched alone, between flat walls, on the learned potential NEP89, and then annealed on the learned potential PET-MAD, while a restraint kept the film from polarising along the normal. This one was chosen from 8 that r²SCAN+rVV10 relaxed, by their energies, gaps, built-in fields and odd coordinations. It was made with Mo, of which W then replaced all. r²SCAN+rVV10 aged it by keeping whichever of 294 local disturbances lowered it without ordering the glass further, and relaxed its atoms and its period. It is one model of many possible local structures.", "method": "Plane-wave PAW DFT in our DFT code, with waves that fade out about a cutoff of 510 eV and end at 561, the one k-point (¼, ¼, ¼) and 0.01 eV of Gaussian smearing. The meta-GGA r²SCAN and the screened hybrid HSE06 each relaxed all the atoms, at a fixed lattice. In this stack r²SCAN has rVV10 and HSE06 has D3(BJ), and the others have no dispersion. In the model that corrects for periodic images, the sheet has its bulk crystal's permittivities over one layer's spacing, and a further 0.6 Å of vacuum, with smoothed edges, parts it from the insulator on each side. That width was fitted to the far atoms' potentials in 58 charged states of such stacks with glasses, and in five with h-BN. The learned potential PET-MAD, which knows no charge, relaxed 74 starts near this site and proposed 20 forms. Rough neutral single points, and then the relaxed states' orbitals, suggested which charges could be stable with the Fermi level between about -1.3 and 3.7 eV on HSE06's scale below. No charge past ±4 was tried, nor past ±2 in a cell that differs from the clean one only by an O atom or an added H. r²SCAN relaxed the likeliest forms, and some that were built by rule, with the charge +1, 0 or −1. In each charge that it held, it also relaxed any new form among the lowest two that another learned potential found from those forms and 32 or more distortions. That search had two rounds, whose starts and forms are counted together, repeats included. The second had more and other distortions, and handed up to twice as many forms to r²SCAN. HSE06 relaxed the lowest of them and further starts, with the charge +1, 0 or −1. Each charge's lowest state was then solved again, in every functional, with a free spin and a search for lower electronic states. A charge counts only if it stays at the defect. Its periodic images are removed by this study's own solution of Komsa and Pasquarello's model, with a Gaussian charge and a fitted dipole between layers of calculated permittivity, lined up at the far atoms. As a check, HSE06 relaxed each state again in a cell of twice the area, without that search. A layer's band edges are calculated apart, in the same functional on a k-mesh, and lined up by the potential at its inner atoms. They are the bulk material's, and lack a thin layer's confinement, though a monolayer's are those of the lone sheet. A crystal's have r²SCAN's shift from spin–orbit coupling, which nothing else has, and a glass's lie in the tails of its bands. No energy has vibrations or temperature.", "known_errors": "Against 10 measured levels of dangling bonds at Si and SiC under SiO₂, HSE06 was 0.58 eV off on average (28% of the gap). That failed our check, as it did no better between like cases than predicting no change. On Si its +1/0 levels were on average 0.31 eV too low (28%), and its 0/−1 levels 0.13 eV too high (12%). On SiC those of a C adatom over a second-layer C, which may not be the measured centre, were 2.01 eV too high (62%). Against 46 measured levels of main-group defects in bulk crystals, placed in the middle of such stacks' channels, HSE06 gave a value for 43, and was 0.13 eV off on average (7% of the gap). That missed our marks, but beat predicting no change between like cases. Against 24 measured levels of transition metals placed likewise, HSE06 was 0.18 eV off on average (13% of the gap). That passed our check. Against 9 measured levels in insulators, which are less surely assigned, HSE06 gave a value for 7, and was 0.54 eV off on average (8% of the insulator's calculated gap), mostly too low. That missed our marks, but beat predicting no change between like cases. Against 36 measured valence offsets at insulators, HSE06 was 0.73 eV off on average (36% of their size), mostly too low. That missed our marks, but beat predicting no change between like cases. HSE06's isotropic hyperfine couplings were a median of 22% from 9 measured ones. That missed our marks, but beat predicting no change between like cases. A 4×4 k-mesh moved r²SCAN's formation energies of seven defects by up to 0.03 eV (about 1%) in a stack on Si that is 12 Å wide, and a Si vacancy's by 0.18 eV (about 5%) in one of 11 Å. The search for forms had one round unless the method says two, and it can miss a lower one, above all in a glass. After one round, a harder search put some charge over 0.1 eV lower in r²SCAN in 18 of 70 random defects, by 0.55 eV on average (19% of those formation energies) and up to 1.3. After two, a third round did so in 8 of 50 others, by 0.47 eV on average (23% of those formation energies) and up to 1.0. A state with fewer than two unpaired electrons had our DFT code's light search for lower electronic states, and its standard one lowered none of 180 such states. In 139 defects, VASP's r²SCAN levels on the same structures differed by 0.02 eV on average (0.8% of the first layer's HSE06 gap).", "notes": ["In charge 0 the atoms ended in different forms in HSE06 and r²SCAN, so part of their difference is one of structure.", "In a cell of twice the area, charge +1 relaxed to other bonds, which is part of its change there.", "In a cell of twice the area, charge 0 ended with carriers in the bands, and with the stack rearranged far from the defect, so it may be bound only by the small cell.", "The defect may have further levels in its own layer's wider gap, since a charge whose orbital lies in the bands of monolayer WS₂ can't be kept on it here.", "In charge +1 it lies 5.9 Å into the amorphous HfO₂ from interface 2, monolayer WS₂ over amorphous HfO₂.", "At a level outside the gap of monolayer WS₂, one of the two charges would in time give its carrier to those bands. It stays at the defect here, since this thin cell's gap is wider or its own atoms hold it."], "conventions": "Edges, levels and orbitals count from each functional's own valence edge of monolayer WS₂, where that layer comes nearest to the defect. A formation energy has the Fermi level there, and exchanges atoms with H₂ molecules. Atoms keep their numbers in the clean stack. The near atoms' places count from the defect's centre, with z across the layers. Each is at its periodic image nearest that, so a bond may cross the cell's edge. An IAO charge is an atom's charge in our DFT code's intrinsic atomic orbitals. A distortion leaves out any shift of the whole sheet against the film.", "band_edges_eV": {"HSE06": {"monolayer WS₂": {"valence": 0.0, "conduction": 2.07}, "amorphous HfO₂": {"valence": -1.3, "conduction": 4.25}}, "HISS": {"monolayer WS₂": {"valence": 0.0, "conduction": 2.15}, "amorphous HfO₂": {"valence": -1.75, "conduction": 4.61}}, "TASK": {"monolayer WS₂": {"valence": 0.0, "conduction": 1.78}, "amorphous HfO₂": {"valence": -0.75, "conduction": 4.57}}, "r²SCAN": {"monolayer WS₂": {"valence": 0.0, "conduction": 1.71}, "amorphous HfO₂": {"valence": -0.83, "conduction": 3.59}}}, "lowest held charges as the Fermi level rises through the gap of monolayer WS₂": {"HSE06": ["+1"], "HISS": ["+1"], "TASK": ["+1"], "r²SCAN": ["+1"]}, "charge_transition_levels": [{"charges": "+1/0", "eV": {"HSE06": 4.7, "HISS": 4.95, "TASK": 4.71, "r²SCAN": 3.97}, "against monolayer WS₂": {"over the conduction edge": ["HSE06", "HISS", "TASK", "r²SCAN"]}, "in_HSE06": {"both_charges_can_be_the_lowest": false, "note": "The two charges differ in their bonds, so the distortion and any relaxation energy include that rebonding, which may have a barrier.", "from the edges of monolayer WS₂, eV": {"over_valence": 4.7, "under_conduction": -2.63}, "from the edges of amorphous HfO₂, eV": {"over_valence": 6.0, "under_conduction": -0.45}, "at the fixed atoms of charge 0": {"vertical_level_eV": -0.23, "relaxation_energy_eV": 4.93}}}, {"charges": "+1/−1", "eV": {"HSE06": 2.82, "HISS": 2.99, "TASK": 2.71, "r²SCAN": 2.49}, "against monolayer WS₂": {"over the conduction edge": ["HSE06", "HISS", "TASK", "r²SCAN"]}, "in_HSE06": {"both_charges_can_be_the_lowest": true, "mass_weighted_distortion_angstrom_root_u": 11.6, "note": "The two charges differ in their bonds, so the distortion and any relaxation energy include that rebonding, which may have a barrier.", "from the edges of monolayer WS₂, eV": {"over_valence": 2.82, "under_conduction": -0.75}, "from the edges of amorphous HfO₂, eV": {"over_valence": 4.12, "under_conduction": 1.44}, "eV in a cell of twice the area": 2.76}}, {"charges": "0/−1", "eV": {"HSE06": 0.94, "HISS": 1.03, "TASK": 0.71, "r²SCAN": 1.0}, "against monolayer WS₂": {"in the gap": ["HSE06", "HISS", "TASK", "r²SCAN"]}, "in_HSE06": {"both_charges_can_be_the_lowest": false, "note": "The two charges differ in their bonds, so the distortion and any relaxation energy include that rebonding, which may have a barrier.", "from the edges of monolayer WS₂, eV": {"over_valence": 0.94, "under_conduction": 1.13}, "from the edges of amorphous HfO₂, eV": {"over_valence": 2.24, "under_conduction": 3.32}}}], "U = E(q+1) + E(q−1) − 2E(q), in eV, by q": {"0": {"HSE06": -3.76, "HISS": -3.92, "TASK": -3.99, "r²SCAN": -2.97}}, "charge_states": [{"charge": "+1", "formation_energy_eV": {"HSE06": -2.28, "HISS": -2.35, "r²SCAN": -1.87}, "in_HSE06": {"net_spin_moment_mu_B": 0, "atoms": [{"atom": "H199", "bonds_angstrom": {"O130": 0.98}, "iao_charge": 0.38}], "new_bonds_angstrom": {"Hf52–O143": 2.41, "Hf58–O159": 2.46, "O130–H199": 0.98}, "largest_move_of_a_host_atom_angstrom": {"within 5 Å": 0.35, "beyond": 0.23}, "included_correction_for_periodic_images_eV": 0.04, "near_atoms_angstrom": {"O130": [0.32, -1.58, 1.08], "H199": [-0.53, -1.41, 1.54], "O108": [-2.23, 0.26, -0.09], "Hf52": [-1.28, 2.01, -0.85], "O159": [0.8, 2.44, -0.01], "O110": [1.92, 0.51, -1.65], "O186": [-1.27, 2.04, 1.43], "O129": [-0.87, -1.94, -1.87], "O104": [2.78, 0.41, 0.86], "O185": [0.76, 0.49, 2.89], "Hf86": [-0.04, -3.03, -0.41], "O95": [-1.01, 1.17, -2.66], "Hf72": [1.95, -1.11, 2.34], "Hf93": [3.1, -0.94, -0.77], "O145": [-1.92, -2.77, 0.34], "Hf91": [-2.7, 0.61, 1.96], "Hf71": [0.57, 2.5, 2.24]}}, "change of HSE06's formation energy in a cell of twice the area, eV": 0.0, "higher_forms_without_the_electronic_search": {"r²SCAN": [{"eV_higher": 0.55, "net_spin_moment_mu_B": 0, "new_bonds_angstrom": {"O159–H199": 0.98}}, {"eV_higher": 1.03, "net_spin_moment_mu_B": 0, "new_bonds_angstrom": {"Hf88–H199": 2.29, "O104–H199": 1.01}}]}}, {"charge": "0", "formation_energy_eV": {"HSE06": 2.42, "HISS": 2.6, "r²SCAN": 2.1}, "in_HSE06": {"net_spin_moment_mu_B": 1, "atoms": [{"atom": "H199", "bonds_angstrom": {"Hf52": 2.319}, "iao_charge": 0.02}, {"atom": "Hf83", "bonds_angstrom": {"O145": 1.972, "O166": 1.982, "O153": 2.0, "O108": 2.098, "O148": 2.104}, "iao_charge": 1.56, "iao_charge_in_the_clean_stack": 1.56}, {"atom": "O129", "bonds_angstrom": {"Hf86": 1.963, "Hf69": 2.048, "Hf73": 2.337, "Hf63": 2.76}, "bond_angles_degrees": [79.5, 81.4, 87.3, 99.9, 101.4, 172.6], "iao_charge": -0.76, "iao_charge_in_the_clean_stack": -0.77}], "new_bonds_angstrom": {"Hf52–H199": 2.32, "Hf58–O159": 2.46, "Hf63–O129": 2.76, "Hf73–O129": 2.34, "Hf93–O130": 2.64}, "broken_bonds_angstrom": {"Hf83–O129": 3.17}, "largest_move_of_a_host_atom_angstrom": {"within 5 Å": 0.95, "beyond": 0.31}, "hirshfeld_spins": {"H199": 0.42, "Hf52": 0.19, "O130": 0.15}, "hyperfine_couplings_MHz": [{"atom": "H199", "isotope": "H-1", "isotropic": 984.8, "principal_values": [976.1, 980.5, 997.9]}, {"atom": "O130", "isotope": "O-17", "isotropic": -147.4, "principal_values": [-191.2, -126.0, -125.1]}, {"atom": "Hf52", "isotope": "Hf-177", "isotropic": 77.5, "principal_values": [68.3, 69.8, 94.3]}, {"atom": "O108", "isotope": "O-17", "isotropic": -19.0, "principal_values": [-35.2, -10.9, -10.7]}], "localised_orbitals": [{"eV": 0.12, "spin": "up", "filling": 1.0, "share_on_the_near_atoms": 0.91, "largest_shares": {"H199": 0.44, "O130": 0.22, "O108": 0.07}}], "included_correction_for_periodic_images_eV": 0.0, "near_atoms_angstrom": {"H199": [0.0, 0.0, 0.0], "O130": [0.72, -1.35, 0.61], "Hf52": [-1.12, 1.88, -0.75], "O108": [-2.41, 0.27, -0.09], "O110": [1.88, 0.5, -1.62], "O159": [0.84, 2.44, 0.06], "O186": [-1.27, 1.98, 1.48], "O104": [2.76, 0.48, 0.93], "O95": [-0.99, 1.13, -2.61], "Hf86": [0.14, -3.01, -0.41], "O185": [0.7, 0.48, 2.94], "Hf72": [1.86, -1.09, 2.29], "Hf93": [3.0, -0.97, -0.66], "O145": [-1.8, -2.67, 0.26], "O129": [-0.26, -2.42, -2.24], "Hf71": [0.57, 2.48, 2.27], "Hf91": [-2.75, 0.6, 1.98], "Hf83": [-3.0, -1.59, -0.87], "O166": [-2.61, -1.04, -2.74], "Hf69": [-0.9, -1.71, -4.05], "Hf73": [1.82, -2.79, -3.24], "O153": [-4.76, -1.33, 0.04], "O148": [-3.54, -3.41, -1.78], "Hf63": [-0.73, -4.83, -3.49]}}, "higher_forms_without_the_electronic_search": {"r²SCAN": [{"eV_higher": 0.22, "net_spin_moment_mu_B": 1, "new_bonds_angstrom": {"Hf52–H199": 2.29, "Hf58–O159": 2.4, "Hf63–O129": 2.8, "Hf73–O129": 2.35, "Hf93–O130": 2.71}, "broken_bonds_angstrom": {"Hf83–O129": 3.16}}]}}, {"charge": "−1", "formation_energy_eV": {"HSE06": 3.36, "HISS": 3.63, "r²SCAN": 3.1}, "in_HSE06": {"net_spin_moment_mu_B": 0, "atoms": [{"atom": "H199", "bonds_angstrom": {"Hf83": 1.931, "Hf86": 1.971}, "bond_angles_degrees": [109.0], "iao_charge": -0.27}, {"atom": "Hf83", "bonds_angstrom": {"H199": 1.931, "O166": 2.002, "O145": 2.006, "O108": 2.097, "O153": 2.099, "O148": 2.152}, "iao_charge": 1.46, "iao_charge_in_the_clean_stack": 1.56}, {"atom": "O129", "bonds_angstrom": {"Hf86": 2.043, "Hf69": 2.065, "Hf73": 2.228, "Hf63": 2.312}, "bond_angles_degrees": [89.5, 89.9, 90.0, 103.4, 115.6, 150.8], "iao_charge": -0.76, "iao_charge_in_the_clean_stack": -0.77}], "new_bonds_angstrom": {"Hf63–O129": 2.31, "Hf73–O129": 2.23, "Hf83–H199": 1.93, "Hf86–H199": 1.97}, "broken_bonds_angstrom": {"Hf83–O129": 3.25}, "largest_move_of_a_host_atom_angstrom": {"within 5 Å": 1.22, "beyond": 0.2}, "localised_orbitals": [{"eV": -0.43, "spin": "both", "filling": 1.0, "share_on_the_near_atoms": 0.78, "largest_shares": {"H199": 0.38, "O129": 0.09, "O130": 0.09, "O108": 0.07}}], "included_correction_for_periodic_images_eV": 0.04, "near_atoms_angstrom": {"H199": [-0.96, -1.14, -0.94], "O130": [0.56, -1.5, 0.9], "Hf52": [-1.09, 1.94, -0.69], "O159": [0.86, 2.21, 0.16], "O108": [-2.47, 0.4, -0.07], "O110": [1.91, 0.49, -1.61], "O186": [-1.24, 1.94, 1.54], "Hf86": [-0.01, -2.8, -0.45], "O104": [2.81, 0.42, 0.92], "O95": [-1.02, 1.2, -2.57], "O185": [0.76, 0.47, 3.0], "Hf72": [1.86, -1.15, 2.29], "Hf93": [3.08, -0.96, -0.68], "Hf83": [-2.86, -1.48, -0.91], "Hf71": [0.61, 2.44, 2.3], "Hf91": [-2.76, 0.59, 1.99], "O145": [-2.02, -2.89, 0.24], "O129": [-0.28, -2.69, -2.47], "O166": [-2.57, -1.01, -2.84], "Hf69": [-0.89, -1.66, -4.16], "Hf73": [1.79, -2.78, -3.28], "O153": [-4.69, -1.27, 0.09], "O148": [-3.59, -3.26, -1.88], "Hf63": [-0.76, -4.69, -3.53]}}, "change of HSE06's formation energy in a cell of twice the area, eV": -0.1, "higher_forms_without_the_electronic_search": {"HSE06": [{"eV_higher": 0.17, "net_spin_moment_mu_B": 0, "new_bonds_angstrom": {"Hf52–O143": 2.34, "Hf58–O159": 2.37, "Hf63–O168": 2.77, "Hf71–H199": 1.82, "Hf88–H199": 2.0}}], "r²SCAN": [{"eV_higher": 0.03, "net_spin_moment_mu_B": 0, "new_bonds_angstrom": {"Hf58–O159": 2.17, "Hf63–O168": 2.34, "Hf71–H199": 1.81, "Hf88–H199": 1.91}, "broken_bonds_angstrom": {"Hf71–O159": 3.23}}, {"eV_higher": 0.12, "net_spin_moment_mu_B": 0, "new_bonds_angstrom": {"Hf58–O159": 2.36, "Hf63–O168": 2.75, "Hf71–H199": 1.82, "Hf88–H199": 2.01}}, {"eV_higher": 0.18, "net_spin_moment_mu_B": 0, "new_bonds_angstrom": {"Hf72–H199": 2.41, "Hf86–H199": 1.98, "Hf93–H199": 1.98}}, {"eV_higher": 0.24, "net_spin_moment_mu_B": 0, "new_bonds_angstrom": {"Hf52–H199": 2.13, "Hf58–O159": 2.49, "Hf63–O129": 2.58, "Hf67–O108": 2.44, "Hf73–O129": 2.32, "Hf83–H199": 2.12}, "broken_bonds_angstrom": {"Hf83–O129": 3.13}}, {"eV_higher": 0.6, "net_spin_moment_mu_B": 0, "new_bonds_angstrom": {"Hf61–O184": 2.75, "Hf64–O119": 2.31, "Hf91–H199": 1.84, "Hf93–O130": 2.42}}]}}], "agreement_of_the_functionals": {"formation_energies_of_one_sign": "3 of 3"}, "run_times": ["r²SCAN relaxation in our DFT code, 18 runs (198 to 199 atoms): 143 to 1,203 s each on 16 vCPUs (AMD EPYC, AMD EPYC 9755, Intel Xeon).", "search of the defect's forms with the learned potential PET-MAD, 2 runs (199 atoms): 186 to 266 s each on 16 vCPUs (Intel Xeon).", "r²SCAN single point with a search for lower states in our DFT code (198 atoms): 217 s on 16 vCPUs (AMD EPYC).", "r²SCAN rough single points on the proposed forms in our DFT code, 3 runs (199 atoms): 104 to 154 s each on 16 vCPUs (AMD EPYC, Intel Xeon).", "relaxations with a learned potential, and not DFT, 6 runs (199 atoms): 4 to 15 s each on one shared H100.", "r²SCAN single point with a search for lower states in our DFT code, 3 runs (199 atoms): 16 to 17 s each on one H100.", "r²SCAN relaxation in our DFT code, 10 runs (198 to 199 atoms): 14 to 30 s each on one H100.", "HSE06 relaxation in our DFT code (198 atoms): 1,190 s on 16 vCPUs (AMD EPYC).", "HSE06 single point with a search for lower states in our DFT code (198 atoms): 57 s on one H200.", "HSE06 relaxation in our DFT code, 8 runs (199 to 397 atoms): 25 to 392 s each on one H100.", "HSE06 single point with a search for lower states in our DFT code, 4 runs (199 atoms): 50 to 158 s each on one H100.", "HISS single point with a search for lower states in our DFT code, 4 runs (198 to 199 atoms): 66 to 91 s each on one H100.", "TASK single point with a search for lower states in our DFT code, 3 runs (199 atoms): 16 to 26 s each on one H100.", "TASK single point with a search for lower states in our DFT code (198 atoms): 602 s on 16 vCPUs (AMD EPYC).", "HSE06 relaxation in our DFT code (396 atoms): 54 s on one H200."]}